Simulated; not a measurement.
{"formula": "Cu2TiTe3", "space_group": "C2/m", "property": "point defect", "of": {"defect": "Al on Ti's site"}, "method": {"name": "r²SCAN supercell at one k-point, searched from several starting structures in PBEsol, corrected for its size, and set against HSE06's band edges", "program": "VASP 6.6.1, with our DFT code for the band edges and the permittivity, and pydefect 0.10.1 for the correction", "known_error": "Twenty-four acceptors' levels were 0.26 eV from measured ones on average, and mostly too deep; formation energies were 0.5 eV off for Schottky and Frenkel pairs, nearly all in halides, and a like calculation of neutral oxygen vacancies was 0.8 eV off; those tests had no host whose gap r²SCAN closes."}, "notes": ["Charges from +1 to −1 were calculated, in a supercell of 48 atoms whose images lie 10.8 Å apart. There, at one mean-value k-point, away from Γ, VASP relaxed eight defect structures with PBEsol, and then, with r²SCAN, the best at each charge that the defect held. A relaxation stops, often at its first step in the second functional, once it is predicted to gain under 4 meV more in the first or 8 meV in the second, and that gain is counted. One that runs out of steps may have up to 50 meV left. The size correction (after Kumagai and Oba) uses a static permittivity of 14 to 35 by axis, from our DFT code's perturbation theory with r²SCAN. That functional gives this crystal next to no gap, so the permittivity is a rough one, from a coarse k-mesh that avoids the points of high symmetry.", "The remaining notes are on the crystal's structure and ground state.", "r²SCAN puts Cu's and Ag's filled d levels too high, so such a compound's gap is typically 0.6 to 1.1 eV too narrow, and can close."], "caution": "Some of these results are doubtful; see the notes after them.", "structure": {"cell": {"a": 19.987, "b": 4.003, "c": 7.179, "beta": 97.69}, "sites": [["Cu", "4i", 0.0456, 0, 0.1521], ["Cu", "4i", 0.2852, 0, 0.575], ["Ti", "4i", 0.3537, 0, 0.9393], ["Te", "4i", 0.0859, 0, 0.8317], ["Te", "4i", 0.2481, 0, 0.2117], ["Te", "4i", 0.4158, 0, 0.6369]], "relaxed_in": "r²SCAN", "starting_structure": "a measured one from the Crystallography Open Database"}, "values": {"host_band_gap_eV": 0.4, "stable_charges": [0, -1], "transition_levels": [{"charges": "0/-1", "above_valence_band_eV": 0.01, "below_conduction_band_eV": 0.38, "kind": "shallow acceptor"}], "formation_energy_with_fermi_level_at_valence_band_top_eV": {"0": 0.72, "-1": 0.73}, "formation_energy_with_fermi_level_in_mid_gap_eV": 0.54, "growth_for_these_energies": {"favours_the_defect": "most", "chemical_potentials_from_elements_at_0_K_eV": {"Al": -1.48, "Ti": -2.51}, "in_equilibrium_with": ["solid CuAlTe₂ from the Materials Project", "solid Cu₃TiTe₄ from OQMD"]}}, "ground_state": {"method": "r²SCAN", "program": "our DFT code", "energy_above_hull_meV_per_atom": 0, "magnetic_order": "none"}, "notes_on_the_results": {"notes": ["Aligned by the mean electrostatic potential, HSE06's valence-band top lies 0.25 eV below r²SCAN's, and its conduction-band bottom 0.11 eV above r²SCAN's, whose gap is 0.04 eV with the supercell's settings. Since its bands meet or nearly do, r²SCAN's edges needn't be the same states as HSE06's, so whatever rests on them is rough. Spin–orbit coupling is left out, and may narrow that gap by up to a few tenths of an eV. Unless it is said below, a deep level stays put while those edges move, so its depth changes by that edge's shift.", "The level (0/−1) is shallow: no deeper state of its hole was found by a search that began in PBEsol, and a hydrogen-like model with a calculated band mass of 0.43 free-electron masses binds it by roughly 0.013 eV.", "At a charge of −1, it has 3 Cu at 2.64 to 3.06 Å and 6 Te at 2.65 to 3.10 Å, where Ti had 6 Te at 2.64 to 3.06 Å and 3 Cu at 2.79 to 2.97 Å.", "With so narrow a gap in r²SCAN the bands are far from parabolic, so the band mass is rough, and so is a shallow level's depth. Only the nearest neighbours are listed, so longer bonds may be left out.", "The remaining notes are on the crystal's structure and ground state.", "Spin–orbit coupling takes the ground state's density of states at the Fermi level from 0.03 to 0.06 per eV per atom."]}, "run_times": {"this_property": ["Our DFT code, r²SCAN single point (12 atoms, 36 k-points): 7 s on 4 vCPUs (Intel Xeon 6975P-C).", "Our DFT code, HSE06 single point with band energies, 4 runs (12 atoms, 64 k-points): from 3.5 min (bands at 11 k-points) to 7.4 min (bands at 9 k-points) on 16 vCPUs, summing to 22 min.", "Our DFT code, HSE06 single point (12 atoms, 64 k-points): 2.6 min on 16 vCPUs (AMD EPYC).", "Our DFT code, r²SCAN single point with band energies (12 atoms, 80 k-points, bands at 4 k-points): 19 s on 4 vCPUs (AMD EPYC).", "Our DFT code, r²SCAN DFPT permittivity and Born charges with their ground state (12 atoms, 36 k-points): 3.2 min on 16 vCPUs (AMD EPYC).", "Our DFT code, r²SCAN DFPT Γ-point phonons with their ground state (12 atoms, 36 k-points): 15 min on 16 vCPUs (AMD EPYC).", "pydefect, finite-size charge corrections, 7 runs: 2 to 3 s each on 4 vCPUs (AMD EPYC), summing to 15 s.", "Its runs, timed or not, include those on the perfect crystal, and any on an element, but not those behind its hull of competing phases."]}}